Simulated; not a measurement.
{"formula": "RbTmO2", "space_group": "R-3m", "property": "point defect", "of": {"defect": "Cl on O's site"}, "method": {"name": "HSE06 supercell at one k-point, with the atoms held where r²SCAN left them after a search in PBEsol, and corrected for its size", "program": "VASP 6.6.1, with our DFT code for the band gap and the permittivities, and pydefect 0.10.1 for the correction"}, "notes": ["Charges from +1 to −1 were calculated, in a supercell of 48 atoms whose images lie 9.6 Å apart. There, at one mean-value k-point, away from Γ, VASP relaxed ten defect structures with PBEsol, and then, with r²SCAN, the best at each charge that the defect held. A relaxation stops, often at its first step in the second functional, once it is predicted to gain under 4 meV more in the first or 8 meV in the second, and that gain is counted. One that runs out of steps may have up to 50 meV left. The size correction (after Kumagai and Oba) uses a static permittivity of 9.8 to 15.9 by axis.", "Only the nearest neighbours are listed, so longer bonds may be left out.", "The remaining notes are on the crystal's structure and ground state.", "Tm is calculated as trivalent, with its 4f electrons held in the core, so their moment and levels are left out. Its PAW file is pslibrary's, regenerated with an added f projector that was set by agreement with VASP.", "Tm's empty 4f level may really lie below the conduction band, and narrow the gap.", "The gap in r²SCAN is usually too narrow, unless a real 4f level lies inside it."], "caution": "Some of these results are doubtful; see the notes after them.", "values": {"host_band_gap_eV": 5.16, "stable_charges": [1, 0], "further_charges_may_be_stable": true, "transition_levels": [{"charges": "+1/0", "above_valence_band_eV": 5.12, "below_conduction_band_eV": 0.04, "kind": "shallow donor"}]}, "structure": {"cell": {"a": 3.413, "c": 19.455}, "sites": [["Rb", "3a", 0, 0, 0], ["Tm", "3b", 0, 0, 0.5], ["O", "6c", 0, 0, 0.2244]], "relaxed_in": "r²SCAN", "starting_structure": "a measured one from the Crystallography Open Database"}, "ground_state": {"method": "r²SCAN", "program": "our DFT code", "energy_above_hull_meV_per_atom": 0, "magnetic_order_without_4f_moments": "none"}, "notes_on_the_results": {"notes": ["VASP then ran HSE06 on two of the defect's structures and on the perfect cell, with the atoms held. Those are the states that were stable in r²SCAN or might become so, and the hybrid hasn't tested any other charge. The valence-band top is the perfect cell's highest level, moved by r²SCAN's step from its k-point to the true top, and the gap of 5.2 eV is HSE06's by our DFT code. The 4f electrons of Tm are held in the core, so any band edge, level or trapping that they would bring is left out.", "As the Fermi level rises through the gap, the defect's charge goes from +1 to 0. (+1/0) is shallow: no deeper state of its electron was found, and a hydrogen-like model with a calculated band mass of 0.56 free-electron masses binds it by roughly 0.041 eV. No negative state was found to be stable in the gap.", "Counting from the valence-band top, the study from r²SCAN's energies, in the same gap, has (+1/0) shallow, about 0.041 eV from the conduction-band bottom by a hydrogen-like model.", "At a charge of +1, it has 3 Tm at 2.67 Å, 3 Rb at 2.91 Å and 3 O at 3.21 Å, where O had 3 Tm at 2.27 Å, 3 Rb at 2.89 Å and 3 O at 2.99 Å, and lies 0.3 Å off the site.", "In HSE06 some of the charge is in a band at a charge of 0, so that state is left out.", "At a charge of −1 the extra electrons spread widely from each of the search's usual starting structures that settled in PBEsol, whose conduction band lies too low. So four distorted starting structures were relaxed again at a k-point where that band lies 0.32 eV higher. None gave a settled structure with those electrons localised in the gap. A DX centre isn't ruled out.", "These further numbers aren't settled. A state at a charge of 0 isn't counted, since some of the charge is in a band. If it is counted, then by HSE06's own states, at +1 and 0, (+1/0) lies 0.05 eV below the conduction-band bottom. The energy of so spread an electron depends on the cell. At its one k-point, the perfect crystal's lowest empty level lies 0.33 eV above the conduction-band bottom, and the electron gains up to 0.17 eV by exchange with itself.", "A shallow level's depth isn't the hybrid's own, since the model takes its mass and permittivity from the study in r²SCAN. HSE06 often makes so wide a gap too narrow, by a few tenths of an eV or, in the widest, by over 2 eV, so levels may lie further from one edge or both than is given, and one just inside the true gap may be missed.", "Another form of this crystal is 2 meV per atom lower, so this one may be unstable to a distortion that this supercell can't hold."], "on_the_method": {"known_error": "Twenty donors' levels were 0.13 eV from measured ones on average, but the eight deeper than 0.1 eV were 0.3 off and the worst 1.2."}}, "run_times": {"this_property": ["Our DFT code, r²SCAN single point (4 atoms, 196 k-points): 5 s on 4 vCPUs (Intel Xeon).", "Our DFT code, HSE06 single point with band energies (4 atoms, 100 k-points, bands at 1 k-point): 30 s on 16 vCPUs (Intel Xeon).", "Our DFT code, r²SCAN single point with band energies (4 atoms, 432 k-points, bands at 4 k-points): 6 s on 4 vCPUs (Intel Xeon).", "Our DFT code, r²SCAN DFPT Γ-point phonons, permittivity and Born charges with their ground state (4 atoms, 196 k-points, 256-point k-mesh for the field's response in a reduced basis, 672-point k-mesh for the sum of the electric susceptibility): 2.7 min on 4 vCPUs (Intel Xeon).", "pydefect, finite-size charge corrections, 10 runs: 2 to 3 s each on 4 vCPUs, summing to 24 s.", "Its runs, timed or not, include those on the perfect crystal, and the semilocal search for the defect's structures."]}}